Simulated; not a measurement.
{"formula": "Ca2Rh2Cu", "space_group": "Immm", "property": "plasma frequency and Fermi velocity", "method": {"name": "r²SCAN", "program": "The DFT code and BoltzTraP2 26.3.1", "known_error": "In our tests on 28 metals, its plasma frequencies missed the measured ones by 13% in the median and were mostly too high, most of all in the magnets Fe and FeSn, at 1.7 and 2.6 times the measured."}, "notes": ["BoltzTraP2 interpolated the bands from 2269 irreducible k-points. The sums over the Fermi surface are at 300 K, without spin–orbit coupling. The plasma frequency is Drude's, unscreened. All electrons are taken to have one mean free path λ, which isn't calculated. Correlations that make electrons heavier are left out.", "These are the figures of the magnetic order that is given, and can change much with that order."], "caution": "The crystal's structure or ground state is in some doubt; see the notes after the results.", "structure": {"cell": {"a": 4.325, "b": 5.201, "c": 8.805}, "sites": [["Ca", "4i", 0, 0, 0.3032], ["Rh", "4g", 0, 0.2558, 0], ["Cu", "2b", 0, 0.5, 0.5]], "relaxed_in": "r²SCAN", "starting_structure": "a calculated one from the Alexandria database"}, "values": {"plasma_frequency_eV": 3.68, "rms_fermi_velocity_1e5_m_per_s": 4.58, "resistivity_times_mean_free_path_1e-16_ohm_m2": 19.4, "lowest_plasma_frequency_eV": 2.04, "highest_plasma_frequency_eV": 5.36, "resistivity_times_mean_free_path_along_best_axis_1e-16_ohm_m2": 10.4, "resistivity_times_mean_free_path_along_worst_axis_1e-16_ohm_m2": 49.7}, "ground_state": {"method": "r²SCAN", "program": "dft", "energy_above_hull_meV_per_atom": 32, "magnetic_order": "antiferromagnetic"}, "notes_on_the_results": {"notes": ["The plasma frequency is 5.36 eV along b, 2.79 along a and 2.04 along c, with a root mean square of 3.68. On their own k-mesh, these sums have 0.49 states per eV and atom at the Fermi level.", "The resistivity times λ is 10.4 × 10⁻¹⁶ Ω m² along b, 25.7 along a and 49.7 along c, with a harmonic mean of 19.4.", "The remaining notes are on the crystal's structure and ground state.", "DFT often gives a metal weak moments that the real one lacks, so this one's may not be real.", "The ground state leaves out spin–orbit coupling, which is strong on Rh, and can change or remove the moments, and with them the order and any gap."]}, "run_times": {"this_property": ["r²SCAN single point with band energies, 12 runs (10 atoms, 480 k-points, spin-polarised): from 34 s (bands at 115 k-points) to 61 s (bands at 320 k-points) on 16 vCPUs (AMD EPYC), summing to 9.0 min.", "BoltzTraP2, band interpolation and Boltzmann transport, 4 runs (10 atoms, 16 bands): from 9 s (861 irreducible k-points) to 34 s (2,269 irreducible k-points) on 4 vCPUs (AMD EPYC), summing to 66 s.", "Together these used 2.5 vCPU-hours."]}}